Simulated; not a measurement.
{"material": "amorphous SiO₂/largely crystalline HfO₂ with an oxide layer of 75% La and 25% Mg", "family": "dipole layers between amorphous silica and largely crystalline hafnia", "design": {"dopant": "La", "codopant": "Mg", "share": 25}, "added_cations_1e14_per_cm2": {"La": 5.44, "Mg": 1.81}, "method": "Learned potentials made this structure. NEP89 quenched the two films, and PET-MAD relaxed them, and then, with every mass set to 25 u, melted the middle of the stack at 5000 K, held it at 3200 K for 4.5 ps, cooled it to 1400 K in 9 ps and then to 100 K, and relaxed it. r²SCAN at 500 eV (PAW, Γ point, dipole correction) then relaxed it for up to 12 steps, towards 0.12 eV/Å. Atoms tagged 0 stayed where the potentials put them, and those tagged 2 moved as one body. The undoped stacks' and crystalline oxides' values were calculated beforehand in the DFT code, with the same PAW files. A threshold shift is the vacuum step of a blank, which is the same stack with a layer of HfO₂, less this stack's.", "check_against_measurements": "This method missed its check: for six elements, differences between mean shifts were 0.32 V off, where 0.25 was allowed and predicting no change gives 0.44. That supports a large change's direction, and not its size. The other quantities are unchecked.", "limits": "There is no silicon channel, gate metal or fixed charge, and the layer was put at the interface by hand. The potentials have no explicit long-range electrostatics. PET-MAD's energies favour large dipoles more than r²SCAN's do, so it probably exaggerates differences between layers. The slab's free faces can set its gap. The melt's height is fixed by an assumed volume for each oxide, which the added thickness mostly repeats.", "note": "This is one small glass. Its step scatters from glass to glass by 0.6 to 1.2 V, depending on the layer, so only the mean of many is a prediction. A state's shares are as the DFT code divides it among the atoms, and another division would give other shares.", "zero_of_the_shifts": "The blank only adds HfO₂ to HfO₂, which should shift nothing, yet its vacuum step lies 0.26 ± 0.05 V from that of the stack with no layer, for an unknown cause. So the zero of these shifts is unsure by about that much, and those from the blank were mostly more negative than the measured ones.", "threshold_shift_of_all_cells_V": {"mean": -0.544, "standard_error": 0.069, "cells": 126, "mean_from_the_stack_with_no_layer": -0.279}, "r2SCAN": {"vacuum_step_hafnia_less_silica_eV": -0.771, "slab_gap_eV": 4.152, "highest_filled_state_shares": {"Si": 0.0, "O": 0.94, "Hf": 0.05, "La": 0.0, "Mg": 0.0}, "lowest_empty_state_shares": {"Si": 0.0, "O": 0.41, "Hf": 0.57, "La": 0.02, "Mg": 0.0}, "threshold_shift_V": -1.311, "largest_force_left_eV_per_angstrom": 0.1, "dopants": {"La": {"effective_coordination_number": 5.38, "oxygen_bond_angstrom": 2.439, "share_of_its_oxygens_on_Si": 0.48, "share_of_its_oxygens_on_Hf": 0.48}, "Mg": {"effective_coordination_number": 3.89, "oxygen_bond_angstrom": 1.976, "share_of_its_oxygens_on_Si": 0.12, "share_of_its_oxygens_on_Hf": 0.88}}, "Si_O_Si_bridges": 41, "oxygens_on_one_Si": 14, "O_O_bonds": 0}, "structure_from_the_learned_potentials": {"cell_angstrom": [10.5, 10.5, 29.0], "elements": "Si Si Si O O Si O Si O O O O O Si O Si O Si O O O Si O O Si O O O O O Si Si Si O Si Si O Si O O O O Si O Si O O O O O Si Si O O O Si Si O O O Si O O Si O O O O O O O O Hf O O O Hf O O O O O O O O O O O Hf Hf O O O O Hf O Hf Hf Hf Hf Hf O O O O Hf O Hf O Hf Hf O O O O Hf O O Hf O Hf Hf Hf O O Hf Hf O Hf Hf O O O O Hf O O O O O O O O O La O O O La O O O Mg O La La Mg O La O O O La", "tags": "1000001001111010101000100000111111001100000110100011111111101111011010001222122122122221111112211121212112121222112111222112211122122121112212211111111111111111111", "positions_angstrom": [[5.221, 5.364, 13.35], [4.351, 6.326, 8.761], [2.448, 8.462, 7.912], [2.838, 4.144, 6.072], [7.627, 9.33, 5.214], [5.653, 1.527, 7.662], [5.325, 0.522, 8.889], [7.677, 0.293, 5.909], [6.146, 0.677, 6.342], [8.468, 7.026, 12.44], [0.569, 6.782, 12.683], [4.012, 6.006, 10.304], [6.068, 6.126, 12.159], [7.079, 5.138, 6.015], [6.798, 9.721, 16.201], [1.261, 4.443, 6.322], [2.261, 4.099, 10.418], [0.442, 7.311, 6.263], [3.807, 9.228, 10.736], [1.574, 8.473, 6.529], [0.241, 3.421, 5.521], [9.214, 2.897, 5.837], [0.146, 1.221, 11.803], [8.537, 1.519, 5.178], [8.112, 7.9, 5.844], [5.745, 7.101, 8.603], [7.882, 7.853, 7.465], [10.353, 6.924, 7.714], [8.688, 2.784, 12.094], [10.04, 9.147, 12.897], [0.206, 7.318, 9.291], [9.909, 7.714, 12.112], [7.096, 7.183, 11.531], [0.505, 5.909, 9.975], [7.291, 6.694, 8.455], [4.309, 4.074, 6.751], [7.67, 0.102, 12.938], [5.305, 9.817, 15.549], [3.362, 9.729, 8.26], [4.557, 2.524, 7.063], [8.149, 4.062, 5.453], [8.451, 0.153, 7.327], [8.473, 1.536, 8.195], [9.937, 8.117, 10.51], [4.061, 10.314, 9.595], [7.405, 5.312, 7.606], [1.432, 8.385, 9.184], [3.285, 7.091, 7.827], [7.002, 2.208, 8.265], [9.685, 7.836, 5.41], [6.221, 10.056, 12.57], [9.651, 2.167, 10.929], [7.694, 6.719, 10.033], [4.837, 6.257, 14.651], [10.333, 3.406, 10.139], [0.242, 9.317, 14.402], [4.109, 1.766, 11.592], [9.002, 1.282, 9.708], [0.057, 8.059, 15.362], [4.376, 4.826, 8.185], [3.638, 4.623, 11.088], [3.708, 5.101, 12.653], [4.564, 3.266, 11.137], [0.922, 4.408, 9.562], [0.984, 4.418, 7.942], [3.272, 1.125, 10.277], [5.347, 9.677, 13.908], [9.368, 2.627, 7.435], [4.843, 0.803, 16.15], [7.318, 6.586, 5.28], [1.026, 5.926, 5.684], [5.529, 4.662, 5.825], [9.26, 4.006, 18.635], [3.816, 6.42, 21.999], [6.303, 1.174, 23.758], [3.816, 9.919, 22.001], [6.093, 2.88, 19.612], [6.345, 6.42, 21.802], [1.098, 6.416, 21.823], [5.437, 4.719, 20.11], [6.302, 4.671, 23.756], [3.503, 1.166, 23.819], [5.049, 1.333, 20.262], [8.742, 8.168, 23.822], [1.057, 4.666, 23.779], [6.303, 8.176, 23.752], [9.072, 2.913, 22.007], [7.842, 5.444, 18.348], [8.721, 9.918, 19.474], [3.94, 7.922, 17.989], [5.108, 8.043, 20.05], [7.104, 0.449, 18.956], [10.362, 8.364, 20.089], [6.344, 9.927, 21.798], [2.354, 6.417, 23.402], [10.384, 2.754, 14.445], [1.039, 6.443, 19.663], [8.844, 1.52, 13.688], [10.19, 1.165, 22.302], [7.238, 1.145, 16.922], [7.595, 9.918, 23.386], [2.702, 6.762, 16.921], [1.099, 9.918, 21.821], [1.45, 5.185, 14.894], [10.397, 4.646, 20.239], [2.354, 2.916, 23.402], [7.605, 1.93, 15.108], [10.187, 4.665, 22.304], [1.442, 0.043, 17.753], [7.595, 6.418, 23.389], [2.354, 9.917, 23.403], [9.072, 9.916, 22.005], [8.974, 2.393, 17.263], [3.444, 2.888, 18.313], [6.347, 2.916, 21.799], [1.939, 3.067, 19.839], [5.392, 0.775, 11.817], [8.033, 3.057, 19.734], [7.595, 2.914, 23.388], [3.502, 8.167, 23.818], [4.934, 4.67, 22.283], [3.316, 1.074, 17.519], [6.463, 6.529, 19.572], [1.1, 2.911, 21.82], [3.818, 2.918, 22.003], [0.097, 1.261, 16.818], [1.463, 9.93, 19.734], [2.415, 5.032, 19.46], [4.933, 8.171, 22.28], [4.935, 1.169, 22.282], [4.05, 9.926, 18.441], [1.058, 8.168, 23.779], [8.741, 4.664, 23.82], [0.076, 5.882, 17.966], [10.188, 8.167, 22.304], [8.425, 5.716, 15.575], [10.232, 0.665, 20.092], [6.204, 2.777, 17.564], [1.059, 1.169, 23.779], [8.745, 1.164, 23.821], [0.687, 2.943, 18.274], [9.072, 6.417, 22.01], [3.501, 4.669, 23.817], [1.803, 9.535, 13.973], [1.771, 10.053, 11.632], [6.056, 4.148, 13.949], [2.309, 8.041, 19.345], [2.427, 1.141, 19.93], [2.659, 7.206, 14.616], [2.997, 1.631, 12.754], [10.133, 0.231, 14.976], [7.804, 8.101, 19.196], [5.521, 10.011, 19.779], [5.46, 6.596, 17.832], [9.882, 5.011, 13.928], [2.104, 4.55, 16.933], [1.705, 2.068, 14.127], [9.268, 10.221, 17.575], [8.967, 7.412, 17.032], [6.496, 8.691, 11.649], [1.996, 1.892, 16.064], [4.221, 8.717, 16.061], [6.403, 4.771, 16.134]]}, "structure_after_r2SCAN": {"cell_angstrom": [10.5, 10.5, 29.0], "elements": "Si Si Si O O Si O Si O O O O O Si O Si O Si O O O Si O O Si O O O O O Si Si Si O Si Si O Si O O O O Si O Si O O O O O Si Si O O O Si Si O O O Si O O Si O O O O O O O O Hf O O O Hf O O O O O O O O O O O Hf Hf O O O O Hf O Hf Hf Hf Hf Hf O O O O Hf O Hf O Hf Hf O O O O Hf O O Hf O Hf Hf Hf O O Hf Hf O Hf Hf O O O O Hf O O O O O O O O O La O O O La O O O Mg O La La Mg O La O O O La", "tags": "1000001001111010101000100000111111001100000110100011111111101111011010001222122122122221111112211121212112121222112111222112211122122121112212211111111111111111111", "positions_angstrom": [[5.275, 5.305, 13.242], [4.351, 6.326, 8.761], [2.448, 8.462, 7.912], [2.838, 4.144, 6.072], [7.627, 9.33, 5.214], [5.653, 1.527, 7.662], [5.386, 0.463, 8.847], [7.677, 0.293, 5.909], [6.146, 0.677, 6.342], [8.491, 7.061, 12.395], [0.627, 6.846, 12.527], [3.961, 6.019, 10.285], [6.089, 6.13, 12.072], [7.079, 5.138, 6.015], [6.928, 9.566, 15.976], [1.261, 4.443, 6.322], [2.229, 4.091, 10.43], [0.442, 7.311, 6.263], [3.866, 9.206, 10.697], [1.574, 8.473, 6.529], [0.241, 3.421, 5.521], [9.214, 2.897, 5.837], [0.219, 1.242, 11.71], [8.537, 1.519, 5.178], [8.112, 7.9, 5.844], [5.745, 7.101, 8.603], [7.882, 7.853, 7.465], [10.353, 6.924, 7.714], [8.746, 2.803, 12.048], [10.078, 9.184, 12.796], [0.196, 7.323, 9.274], [9.919, 7.754, 12.032], [7.131, 7.18, 11.467], [0.492, 5.918, 9.961], [7.291, 6.694, 8.455], [4.309, 4.074, 6.751], [7.753, 0.103, 12.73], [5.423, 9.695, 15.356], [3.362, 9.729, 8.26], [4.557, 2.524, 7.063], [8.149, 4.062, 5.453], [8.451, 0.153, 7.327], [8.473, 1.536, 8.195], [9.889, 8.15, 10.43], [4.117, 10.294, 9.566], [7.405, 5.312, 7.606], [1.442, 8.369, 9.186], [3.285, 7.091, 7.827], [7.002, 2.208, 8.265], [9.685, 7.836, 5.41], [6.299, 10.055, 12.396], [9.679, 2.17, 10.878], [7.737, 6.663, 10.001], [4.934, 6.151, 14.571], [10.304, 3.424, 10.078], [0.348, 9.298, 14.268], [4.164, 1.769, 11.492], [9.009, 1.267, 9.691], [0.172, 8.033, 15.212], [4.376, 4.826, 8.185], [3.637, 4.603, 11.032], [3.742, 5.07, 12.588], [4.59, 3.271, 10.994], [0.914, 4.421, 9.549], [0.984, 4.418, 7.942], [3.318, 1.116, 10.185], [5.44, 9.628, 13.72], [9.368, 2.627, 7.435], [4.99, 0.668, 15.989], [7.318, 6.586, 5.28], [1.026, 5.926, 5.684], [5.529, 4.662, 5.825], [9.375, 3.892, 18.386], [3.935, 6.284, 21.737], [6.422, 1.038, 23.496], [3.935, 9.784, 21.739], [6.213, 2.75, 19.384], [6.464, 6.285, 21.539], [1.217, 6.28, 21.56], [5.545, 4.586, 19.858], [6.421, 4.536, 23.494], [3.623, 1.03, 23.557], [5.159, 1.193, 19.998], [8.862, 8.032, 23.56], [1.177, 4.531, 23.516], [6.422, 8.041, 23.489], [9.191, 2.777, 21.745], [7.946, 5.33, 18.089], [8.846, 9.773, 19.252], [4.059, 7.782, 17.767], [5.226, 7.901, 19.794], [7.238, 0.328, 18.75], [10.482, 8.229, 19.827], [6.464, 9.791, 21.535], [2.474, 6.282, 23.14], [10.449, 2.725, 14.313], [1.131, 6.322, 19.401], [8.925, 1.468, 13.586], [10.309, 1.029, 22.04], [7.341, 1.002, 16.732], [7.715, 9.782, 23.124], [2.796, 6.64, 16.714], [1.218, 9.782, 21.559], [1.554, 5.094, 14.651], [10.507, 4.525, 19.984], [2.473, 2.78, 23.139], [7.637, 1.861, 14.942], [10.306, 4.529, 22.042], [1.581, -0.113, 17.525], [7.715, 6.282, 23.126], [2.474, 9.782, 23.14], [9.191, 9.78, 21.743], [9.062, 2.256, 17.063], [3.564, 2.789, 18.088], [6.466, 2.78, 21.537], [2.072, 2.952, 19.604], [5.453, 0.778, 11.667], [8.148, 2.98, 19.496], [7.714, 2.779, 23.126], [3.622, 8.031, 23.556], [5.053, 4.534, 22.02], [3.433, 0.955, 17.335], [6.577, 6.384, 19.318], [1.219, 2.776, 21.558], [3.937, 2.783, 21.741], [0.221, 1.155, 16.696], [1.611, 9.789, 19.494], [2.519, 4.918, 19.214], [5.052, 8.035, 22.018], [5.054, 1.034, 22.02], [4.161, 9.781, 18.225], [1.178, 8.033, 23.517], [8.861, 4.529, 23.558], [0.171, 5.76, 17.71], [10.307, 8.032, 22.042], [8.519, 5.598, 15.31], [10.362, 0.534, 19.834], [6.304, 2.633, 17.354], [1.178, 1.033, 23.517], [8.864, 1.028, 23.558], [0.789, 2.809, 18.063], [9.192, 6.281, 21.748], [3.621, 4.533, 23.555], [1.897, 9.492, 13.804], [1.807, 10.029, 11.519], [6.064, 4.022, 13.738], [2.431, 7.898, 19.118], [2.556, 1.016, 19.653], [2.73, 7.124, 14.434], [3.072, 1.642, 12.653], [10.251, 0.211, 14.833], [7.911, 7.968, 18.963], [5.652, 9.873, 19.528], [5.578, 6.452, 17.583], [9.989, 4.934, 13.683], [2.217, 4.428, 16.702], [1.766, 2.055, 13.99], [9.384, 10.084, 17.364], [9.018, 7.305, 16.788], [6.556, 8.694, 11.47], [2.114, 1.784, 15.89], [4.331, 8.602, 15.85], [6.521, 4.606, 15.93]]}, "run_times": ["melt and quench of 2 cells with the learned potential PET-MAD, 64 runs (163 atoms): 2,056 to 5,463 s each on 4 vCPUs (AMD EPYC, Intel Xeon).", "r²SCAN relaxation, 126 runs (163 atoms): 130 to 1,142 s each on 16 vCPUs (AMD EPYC, Intel Xeon).", "HSE06 single point, 4 runs (163 atoms): 418 to 1,018 s each on 16 vCPUs (AMD EPYC, Intel Xeon)."]}